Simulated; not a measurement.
{"material": "amorphous Ta₆₂Mg₃₈ oxide", "family": "amorphous high-κ oxides", "design": {"base": "Ta", "second": "Mg", "second_percent": 38, "third": null, "third_percent": 0, "fourth": null, "fourth_percent": 0, "nitrogen": 0}, "nominal_atomic_percent": {"Mg": 12.97, "O": 65.87, "Ta": 21.16}, "method": "One cell of this glass, which learned potentials quenched from the melt and DFT then relaxed. One cell's values scatter about the glass's. Springs kept the hot anions from pairing. So fast a quench leaves more disorder than a real glass has, and the composition may really crystallise or unmix. VASP then calculated the cells in r²SCAN+rVV10 at one k-point, without spin. A cell counts as relaxed if no force is over 0.15 eV/Å. A learned potential proposes how the ions follow a strain or a field, and directions in which it slides are pinned. That can leave one cell's modulus a fifth too high. The moduli are Voigt's averages, an upper bound. Neighbours are counted within 1.32 times the cation's usual distance to its three nearest anions, and their means are over the cations. The mean bond length averages each kind of bond's median. The formation energy is from the elements' crystals and molecules, whose runs had their own cutoff and k-meshes, with no correction. The electrons' responses are plain r²SCAN's. The spectrum is of independent electrons on a finer mesh, with the empty bands raised by HSE06's shift. Tauc's line is fitted where α is 30,000 to 200,000 per cm, and no gap is given where it ends well below the cells' lowest transitions. The index is at 633 nm, from ε∞ in a finite field, with that spectrum's dispersion.", "check_against_measurements": {"summary": "Against measurements on dense films and bulk glasses of oxides and oxynitrides, this method's mean error, and its root-mean-square error in a change, were: density 1% low and 5% (45 cases); Young's modulus 18% low and 21% (29 cases); index 1% high and 3% (34 cases); dielectric constant κ 3% low and 37% (76 cases); Tauc gap 13% low and 23% (31 cases, and 1 with no value). Over amorphous materials of all sorts, they were 1% high and 2% for 50 bond lengths, and 1% high and 13% for 53 coordination numbers. No formation energy or thermal conductivity was compared.", "properties": {"density": {"bar": "met", "least_change_taken_as_resolved": "12%"}, "Young's modulus": {"bar": "missed, with an error in a change of 21% (23% among films), against a bar of 11% and 64% for predicting no change", "least_change_taken_as_resolved": "26%"}, "refractive index": {"bar": "missed, with an error in a change of 4.1% among films, against a bar of 3.5% and 19% for predicting no change", "least_change_taken_as_resolved": "7%"}, "dielectric constant κ": {"bar": "missed, with an error in a change of 37% (45% among films), against a bar of 15% and 90% for predicting no change", "least_change_taken_as_resolved": "57%"}, "Tauc gap": {"bar": "missed, with an error in a change of 23%, against a bar of 9% and 39% for predicting no change", "least_change_taken_as_resolved": "26%"}, "mean bond length": {"bar": "missed, with an error in a change of 2.7% among films, against a bar of 2% and 22% for predicting no change", "least_change_taken_as_resolved": "4%"}, "mean coordination number": {"bar": "missed, with an error in a change of 13% (15% among films), against a bar of 10% and 69% for predicting no change", "least_change_taken_as_resolved": "17%"}}}, "atoms_in_the_cell": {"Mg": 13, "O": 68, "Ta": 22}, "density_g_per_cm3": 6.414, "youngs_modulus_gpa": 92.268, "mean_coordination": 5.257, "mean_bond_length_angstrom": 1.971, "formation_energy_ev_per_atom": -3.035, "static_dielectric_constant": 13.446, "refractive_index": 1.936, "tauc_gap_ev": 5.103, "bulk_modulus_gpa": 77.396, "shear_modulus_gpa": 35.452, "electronic_dielectric_constant": 3.622, "hse06_gap_between_levels_at_gamma_ev": 5.182, "failures": [], "structure_from_the_learned_potential": {"cubic_cell_side_angstrom": 11.211, "positions_angstrom": {"Mg": [[0.211, 2.037, 9.754], [4.327, 9.032, 10.798], [8.512, 6.502, 10.468], [6.172, 4.557, 10.273], [2.832, 0.467, 10.113], [0.745, 7.22, 10.857], [8.766, 3.198, 4.588], [8.818, 7.037, 7.045], [4.76, 8.125, 2.839], [4.781, 10.47, 4.438], [2.463, 2.883, 4.826], [0.566, 5.197, 7.987], [0.283, 10.064, 0.649]], "O": [[6.882, 5.785, 0.456], [8.031, 6.812, 3.124], [1.39, 4.833, 0.213], [11.018, 3.387, 8.247], [6.035, 3.549, 1.664], [3.25, 2.087, 1.127], [4.1, 4.586, 10.302], [5.948, 8.855, 4.285], [8.888, 4.46, 1.811], [0.819, 6.282, 6.283], [7.991, 10.648, 10.63], [2.06, 1.376, 3.627], [4.656, 5.607, 5.469], [5.36, 5.785, 8.516], [9.357, 2.522, 6.421], [10.019, 1.807, 3.326], [4.374, 11.044, 6.206], [7.045, 6.497, 6.136], [3.759, 10.784, 0.413], [1.44, 6.753, 8.948], [6.304, 9.41, 7.443], [7.409, 4.049, 6.951], [8.412, 8.04, 0.538], [6.651, 0.306, 8.678], [5.509, 8.687, 1.232], [2.263, 4.88, 4.459], [0.173, 0.815, 8.059], [1.191, 8.375, 1.382], [4.91, 0.848, 3.132], [4.132, 1.217, 8.717], [7.029, 4.046, 3.941], [8.089, 1.661, 0.753], [1.416, 0.062, 1.726], [4.351, 3.345, 4.103], [3.139, 7.099, 3.17], [10.73, 2.864, 0.167], [3.526, 4.661, 1.888], [4.778, 3.435, 7.199], [8.281, 7.745, 8.793], [8.748, 8.37, 5.538], [5.575, 6.207, 3.026], [10.197, 10.964, 1.946], [9.312, 10.275, 8.363], [7.568, 10.438, 2.219], [8.069, 4.722, 9.51], [9.823, 5.533, 7.672], [2.533, 4.639, 8.185], [7.487, 1.571, 3.671], [6.226, 2.604, 10.14], [0.823, 0.048, 10.27], [2.264, 2.523, 9.876], [6.213, 9.064, 10.119], [10.347, 5.99, 11.086], [3.539, 7.369, 7.566], [3.692, 9.925, 9.012], [9.656, 5.002, 4.78], [0.275, 4.506, 2.695], [2.206, 2.184, 6.747], [0.065, 0.687, 5.322], [0.809, 9.21, 7.546], [8.941, 2.156, 9.17], [0.521, 3.462, 5.397], [0.42, 7.047, 3.752], [11.035, 8.924, 10.231], [2.3, 8.46, 5.257], [3.399, 9.811, 3.069], [0.557, 9.882, 3.775], [3.423, 7.311, 10.592]], "Ta": [[3.871, 5.368, 3.65], [3.232, 2.832, 8.116], [1.834, 7.764, 6.845], [4.915, 10.791, 7.917], [3.372, 6.238, 9.126], [11.118, 10.205, 8.855], [1.604, 8.391, 3.221], [7.188, 5.281, 2.21], [3.267, 0.348, 2.042], [2.919, 3.799, 0.34], [8.965, 3.91, 8.083], [5.785, 5.063, 6.845], [11.166, 2.05, 6.597], [0.212, 5.24, 4.464], [7.534, 1.381, 10.063], [5.868, 2.624, 3.231], [0.347, 0.517, 3.407], [7.574, 9.476, 8.82], [7.35, 7.653, 4.661], [10.638, 4.478, 0.982], [7.184, 9.313, 0.694], [8.639, 0.802, 2.274]]}}, "structure_relaxed_by_dft": {"cubic_cell_side_angstrom": 11.171, "positions_angstrom": {"Mg": [[0.244, 2.013, 9.746], [4.291, 8.98, 10.768], [8.5, 6.471, 10.395], [6.158, 4.54, 10.249], [2.797, 0.407, 10.05], [0.746, 7.226, 10.801], [8.723, 3.174, 4.602], [8.826, 7.012, 6.961], [4.736, 8.127, 2.843], [4.781, 10.454, 4.426], [2.465, 2.895, 4.818], [0.548, 5.194, 7.988], [0.264, 10.025, 0.652]], "O": [[6.839, 5.789, 0.455], [8.063, 6.809, 3.054], [1.405, 4.786, 0.212], [10.983, 3.371, 8.254], [6.003, 3.554, 1.648], [3.306, 2.114, 1.191], [4.113, 4.555, 10.236], [5.927, 8.86, 4.26], [8.856, 4.437, 1.773], [0.791, 6.257, 6.257], [7.937, 10.59, 10.578], [2.077, 1.379, 3.618], [4.612, 5.574, 5.489], [5.371, 5.813, 8.505], [9.348, 2.509, 6.412], [9.976, 1.813, 3.336], [4.315, 11.02, 6.177], [7.043, 6.459, 6.086], [3.753, 10.754, 0.402], [1.429, 6.772, 8.884], [6.255, 9.344, 7.373], [7.387, 4.0, 6.9], [8.414, 8.004, 0.495], [6.585, 0.279, 8.636], [5.473, 8.628, 1.213], [2.252, 4.881, 4.42], [0.208, 0.811, 8.055], [1.208, 8.363, 1.36], [4.916, 0.832, 3.115], [4.096, 1.172, 8.685], [7.009, 4.041, 3.92], [8.019, 1.64, 0.76], [1.405, 0.092, 1.701], [4.337, 3.341, 4.09], [3.136, 7.085, 3.155], [10.7, 2.797, 0.2], [3.57, 4.706, 1.862], [4.794, 3.44, 7.235], [8.266, 7.703, 8.717], [8.706, 8.345, 5.473], [5.615, 6.251, 3.123], [10.162, 10.944, 1.936], [9.238, 10.275, 8.312], [7.545, 10.368, 2.221], [8.013, 4.7, 9.47], [9.783, 5.509, 7.654], [2.489, 4.624, 8.214], [7.459, 1.563, 3.699], [6.149, 2.579, 10.134], [0.809, 0.032, 10.251], [2.279, 2.489, 9.892], [6.173, 9.005, 10.063], [10.334, 5.946, 11.002], [3.542, 7.342, 7.527], [3.627, 9.845, 8.979], [9.608, 4.976, 4.777], [0.272, 4.492, 2.679], [2.216, 2.215, 6.748], [0.098, 0.685, 5.32], [0.772, 9.184, 7.505], [8.879, 2.136, 9.144], [0.532, 3.457, 5.375], [0.395, 7.037, 3.721], [10.958, 8.889, 10.194], [2.275, 8.417, 5.228], [3.382, 9.782, 3.071], [0.534, 9.855, 3.755], [3.374, 7.262, 10.578]], "Ta": [[3.879, 5.368, 3.644], [3.256, 2.826, 8.134], [1.815, 7.737, 6.838], [4.863, 10.706, 7.877], [3.371, 6.21, 9.086], [11.047, 10.171, 8.819], [1.599, 8.375, 3.215], [7.184, 5.274, 2.203], [3.256, 0.355, 2.041], [2.953, 3.78, 0.344], [8.935, 3.878, 8.055], [5.796, 5.077, 6.833], [11.166, 2.05, 6.588], [0.208, 5.241, 4.454], [7.466, 1.361, 10.031], [5.847, 2.615, 3.214], [0.344, 0.534, 3.393], [7.528, 9.424, 8.756], [7.31, 7.621, 4.587], [10.622, 4.443, 0.962], [7.159, 9.251, 0.684], [8.588, 0.791, 2.285]]}}, "run_times": ["melt and quench on the learned potential PET-MAD-S 1.6 (with VASP's single points, to correct its pressure), 6 runs (96 to 103 atoms): 3,627 to 8,147 s each on 4 vCPUs (AMD EPYC, Intel Xeon).", "r²SCAN+rVV10 relaxation in VASP, 6 runs (96 to 103 atoms): 409 to 1,597 s each on 16 vCPUs (AMD EPYC, Intel Xeon).", "r²SCAN response to a field in VASP, 4 runs (96 to 103 atoms): 780 to 2,538 s each on 16 vCPUs (AMD EPYC, Intel Xeon).", "r²SCAN+rVV10 force constants in VASP, 4 runs (96 to 103 atoms): 432 to 883 s each on 16 vCPUs (AMD EPYC, Intel Xeon).", "r²SCAN+rVV10 elastic constants in VASP, 6 runs (96 to 103 atoms): 751 to 1,763 s each on 16 vCPUs (AMD EPYC, Intel Xeon).", "HSE06 levels in VASP, 4 runs (96 to 103 atoms): 125 to 391 s each on 16 vCPUs (AMD EPYC).", "r²SCAN optical spectrum in VASP, 4 runs (96 to 103 atoms): 365 to 816 s each on 16 vCPUs (AMD EPYC, Intel Xeon)."]}